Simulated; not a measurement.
{"property": "formation energy and charge levels of a defect in a 2D semiconductor or insulator", "host": "monolayer MoSe₂ (2H)", "formula": "MoSe2", "defect": "an interstitial of Nb inside the layer", "symbol": "Nb_i", "series": ["Interstitials in monolayer MoSe₂, with what is put in changing", "Monolayers with Nb as an interstitial, with the host changing"], "method": "Plane-wave PAW DFT in our DFT code, on a free-standing monolayer that repeats only in its plane, with no symmetry and no vibrations. r²SCAN+rVV10 made 121 rough relaxations in a cell of 48 sites at one k-point, from different sites, remade bonds, random moves and net spins, and from the lowest neutral shapes among 120 relaxations in a learned potential. The search had no starts from the learned potential PET-MAD. In 3,051 other cases its starts gave a neutral form over 0.1 eV (4% of a typical gap) below the other first starts' in 1.0%, and such a form of another defect in 2.4%. That test covered only neutral states. r²SCAN+rVV10 relaxed the lowest few at each charge in the main cell of 108 sites at Γ, and HSE06, which has no dispersion here, relaxed the lowest few of those, and each charge's shape at the next. r²SCAN+rVV10 also tried HSE06's lowest. rev-vdW-DF2 relaxed only r²SCAN+rVV10's lowest, or failing that HSE06's. Each of these three functionals has its own lattice, which is held. Forces were brought under 0.025 eV/Å. The charges from −2 to +2 were tried. The screened hybrid is a single point on HSE06's structure. It is r²SCAN with a share of exact exchange that follows the sheet's calculated screening, from 6% at short range to 100% at long range. Spin–orbit coupling is only in the values that name it, which are single points with any moment along the normal. Each listed charge's lowest state in the main cell was tested by our DFT code's search for lower electronic states. A charged cell is corrected to a lone defect by our own form of the dielectric-slab correction (after Komsa and others, Phys. Rev. X 4, 031044), with r²SCAN+rVV10's static polarisabilities and the far atoms' potentials.", "lab_check_and_known_error": "This kind missed its lab check for levels, sites and ionisation energies, and passed it for the type of doping. The levels were measured by tunnelling in Mo and W dichalcogenides on substrates, while these sheets are free, and are themselves uncertain by 0.1 to 0.35 eV. With spin–orbit shifts added, HSE06's one-electron levels missed 21 measured depths by 0.30 eV on average (14% of the gap, against a mark of 10%), mostly by being shallower, and ordered 87% of clearly different pairs rightly. Its charge transition levels missed 12 by 0.29 eV (15%), the screened hybrid's by 0.27 (14%), and both ordered only 55% rightly. HSE06 had the measured type of doping in 24 of 26 cases, and the site, shape or spin in 10 of 14, some of them measured on thicker crystals, and two hosts' ionisation energies missed by 3% on average. Before doubtful measurements were set aside those were 25 of 29, 10 of 15 and, for three hosts, 6%. No formation energy was checked against a measurement. In r²SCAN+rVV10, and mostly in Mo and W dichalcogenides, a cell about twice as large moved formation energies and levels by 0.02 eV on average (under 1% of the mean energy or gap), though a shallow carrier's can move by 0.2. In that functional VASP repeated 49 formation energies to 0.02 eV on average (0.7% of their mean size), and 99 levels to under 0.01 eV (0.3% of the gap). In 59 cases from across this kind, a search with three times the starts found an HSE06 state that was over 0.1 eV lower (4% of a typical gap) at 10 of 195 charges, by up to 0.85 eV, though at none in a Mo or W dichalcogenide.", "definitions": "A defect counts as named while its guests stay near their sites and no other atom leaves its own by most of a bond. Other defects of the same atoms, such as swaps, weren't searched in full. Charge transition levels are thermodynamic, between the lowest shapes and spins found at each charge, and include the weakly screened energy of charging a sheet in vacuum. Of the band gaps, only the screened hybrid's and G₀W₀'s have that energy too, so a level just beyond another method's edge (a negative depth) can be inside a free sheet's gap. The screened hybrid's depths can be a few tenths of an eV too large, as its gap is mostly wider than G₀W₀'s and lacks spin–orbit coupling. A substrate or a dielectric would narrow the gap, and make donors and acceptors shallower. A carrier spreads over the cell if its mean weight on the outer half of the atoms is over 60% of that on all. A charge that is only such a carrier isn't counted, and a method that doesn't hold a charge has no value for its levels. A defect that is positive at mid-gap acts as a donor, and one that is negative as an acceptor, while a neutral one may still be a deep trap. There two charges are given where a level lies within 0.1 eV, and a neutral defect's spread carrier counts as given up. The screening length is 2π times the in-plane polarisability. One-electron levels are Kohn–Sham eigenvalues above that method's valence band, aligned by the far atoms with no charge correction. They're among the ten bands on either side of the last filled one, less those that spread over the cell. Without spin or spin–orbit coupling each holds two electrons. HSE06's solid reservoirs have r²SCAN+rVV10's cells, which are scaled to its own minimum unless they hold layers, chains or molecules. In a limit that is rich in one of the host's elements, the monolayer sets the other's, and no further compound is considered. A method in which the monolayer is unstable against its elements has no such limits. Heights count from the bent sheet, and nearest atoms are in Å from the defect's middle, with z along the normal. Moments are Hirshfeld's. A small v is a vacancy.", "notes": ["In HSE06 and r²SCAN+rVV10 neutral Nb_i is metastable, since the same atoms are lower as another defect, which is described at the end. No barrier between them was calculated, and no other neutral value is of that form.", "Nb_i(-1) has another spin within 0.05 eV in HSE06, so its spin is undecided.", "At the charge +2, r²SCAN+rVV10 didn't hold a further hole at the defect.", "In HSE06 the level to the charge -2 lies well inside the conduction band, and isn't listed."], "host_values": {"lattice_constants_Å": {"HSE06": [3.281], "r²SCAN+rVV10": [3.304], "rev-vdW-DF2": [3.304]}, "bonds_in_HSE06_Å": {"Mo–Se": [2.51]}, "band_gap_eV": {"HSE06": 1.98, "screened hybrid": 2.44, "r²SCAN+rVV10": 1.57, "rev-vdW-DF2": 1.49, "r²SCAN+rVV10 with spin–orbit coupling": 1.46, "G₀W₀ from r²SCAN, on HSE06's structure": 2.18}, "valence_band_from_the_vacuum_eV": {"HSE06": -5.72, "screened hybrid": -5.99, "r²SCAN+rVV10": -5.58, "rev-vdW-DF2": -5.53, "r²SCAN+rVV10 with spin–orbit coupling": -5.48}, "static_screening_length_in_r²SCAN+rVV10_Å": 49.5, "carriers_trapped_by_the_perfect_sheet": {"about": "In the same cells and methods, the sheet with no defect was searched for a pair of holes or of electrons that traps itself, from joined atoms and broken bonds, and in HSE06 for a single carrier, from a few distortions. A positive depth means that they are lower trapped than in the band, and a negative one that the state is metastable. No barrier to trapping was calculated, and none of this was checked against a measurement.", "states": [{"carriers": "an electron", "structure_in_HSE06": "No bond is made or broken. The largest moment is 0.53 μB, on Mo.", "transition": "(0/-1)", "below_the_conduction_band_eV": {"HSE06": -0.29, "screened hybrid": -0.07}}]}, "formation_energy_eV_per_formula_unit": {"HSE06": -2.31, "r²SCAN+rVV10": -2.05, "rev-vdW-DF2": -1.85}}, "formation_energy_when_neutral_eV": {"caution": "Some of these results are doubtful; see the notes after them.", "from bcc Nb": {"HSE06": 3.46, "r²SCAN+rVV10": 3.62, "rev-vdW-DF2": 3.78}, "notes_on_the_results": {"caution": ["At the charge 0 the same atoms were 1.0 eV lower as another defect, in HSE06, which isn't counted."]}}, "energy_released_as_the_free_neutral_atom_joins_the_sheet_eV": {"HSE06": 2.68, "r²SCAN+rVV10": 3.14, "rev-vdW-DF2": 3.57}, "charge_with_the_Fermi_level_at_mid_gap": {"HSE06": "+1 or 0", "screened hybrid": "+1 or 0", "r²SCAN+rVV10": "+1 or 0", "rev-vdW-DF2": "+1 or 0"}, "charges_stable_within_the_gap": {"HSE06": [1, 0, -1], "screened hybrid": [1, 0, -1]}, "charge_transition_levels": [{"transition": "(+1/0)", "caution": "Some of these results are doubtful; see the notes after them.", "from_the_vacuum_eV": {"HSE06": -4.83, "screened hybrid": -4.82, "r²SCAN+rVV10": -4.85, "rev-vdW-DF2": -4.83, "r²SCAN+rVV10 with spin–orbit coupling": -4.85}, "above_the_valence_band_eV": {"HSE06": 0.9, "screened hybrid": 1.16, "r²SCAN+rVV10": 0.73, "rev-vdW-DF2": 0.7, "r²SCAN+rVV10 with spin–orbit coupling": 0.63}, "below_the_conduction_band_eV": {"HSE06": 1.08, "screened hybrid": 1.27, "r²SCAN+rVV10": 0.84, "rev-vdW-DF2": 0.79, "r²SCAN+rVV10 with spin–orbit coupling": 0.83}, "notes_on_the_results": {"caution": ["At the charge 0 the same atoms were 1.0 eV lower as another defect, in HSE06, which isn't counted."]}}, {"transition": "(0/-1)", "caution": "Some of these results are doubtful; see the notes after them.", "from_the_vacuum_eV": {"HSE06": -4.01, "screened hybrid": -3.97, "r²SCAN+rVV10": -4.01, "rev-vdW-DF2": -4.0, "r²SCAN+rVV10 with spin–orbit coupling": -4.01}, "above_the_valence_band_eV": {"HSE06": 1.71, "screened hybrid": 2.01, "r²SCAN+rVV10": 1.57, "rev-vdW-DF2": 1.53, "r²SCAN+rVV10 with spin–orbit coupling": 1.47}, "below_the_conduction_band_eV": {"HSE06": 0.26, "screened hybrid": 0.42, "r²SCAN+rVV10": 0.0, "rev-vdW-DF2": -0.04, "r²SCAN+rVV10 with spin–orbit coupling": -0.01}, "notes_on_the_results": {"caution": ["At the charge 0 the same atoms were 1.0 eV lower as another defect, in HSE06, which isn't counted."]}}], "agreement_of_the_methods": "HSE06, r²SCAN+rVV10 and rev-vdW-DF2 agree on the sign of the formation energy from the elements, and span 0.32 eV, or 8% of the largest. HSE06, screened hybrid, r²SCAN+rVV10 and rev-vdW-DF2 agree on its charge at mid-gap, though a level lies close to there. From the vacuum, the 4 functionals' (+1/0) levels span 0.03 eV, or 2% of HSE06's gap. From the vacuum, the 4 functionals' (0/-1) levels span 0.04 eV, or 2% of HSE06's gap.", "states": [{"charge": 1, "method": "HSE06", "net_spin_μB": 0, "structure": "One Mo lies in the sheet's middle plane, in a hollow, with 2 Mo at 2.40 Å, 1 Nb at 2.43 Å and 6 Se at 2.54 Å. One Nb lies 0.54 Å sideways from a site of Mo, with 5 Mo at 2.43, 2.93 (×2) and 3.38 (×2) Å and 6 Se at 2.45 (×2) and 2.80 (×4) Å. Of the host's atoms, these have drawn together: Mo–Mo from 3.28 to 2.93 Å (×4).", "Bader_charges_e": ["Mo +0.79", "Nb +1.34"], "one_electron_levels_in_the_gap_eV": {"HSE06": ["1.55: empty, 66% on Mo, 30% on Se", "1.69: empty, 70% on Mo, 28% on Se", "1.87 (×2): empty, 74% on Mo, 24% on Se"], "r²SCAN+rVV10 with spin–orbit coupling": ["1.08 (×2): empty", "1.11 (×2): empty", "1.35 (×2): empty", "1.39 (×4): empty"]}, "charge_correction_eV": 0.73, "nearest_atoms": ["Mo -1.05 0.61 0.00", "Nb 1.05 -0.61 0.00", "Mo -1.05 3.01 0.00", "Mo -3.13 -0.59 0.00", "Se 2.48 -1.43 1.82", "Se 2.48 -1.43 -1.82", "Se -2.73 1.57 1.64", "Se -2.73 1.57 -1.64", "Se 0.60 1.63 1.63", "Se 0.60 1.63 -1.63", "Se -1.11 -1.34 1.63", "Se -1.11 -1.34 -1.63", "Mo 3.97 -0.38 0.00", "Mo 2.31 -3.26 0.00", "Mo 2.31 2.53 0.00", "Mo -1.04 -3.27 0.00", "Mo -4.39 2.54 0.00"]}, {"charge": 0, "method": "HSE06", "net_spin_μB": 1, "structure": "One Mo lies in the sheet's middle plane, in a hollow, with 2 Mo at 2.40 and 2.44 Å, 1 Nb at 2.46 Å and 6 Se at 2.51 (×2), 2.53 (×2) and 2.57 (×2) Å. One Nb lies 0.50 Å sideways from a site of Mo, with 6 Se at 2.46 (×2), 2.73 (×2) and 2.78 (×2) Å and 5 Mo at 2.46, 2.95, 2.98, 3.37 and 3.39 Å. Of the host's atoms, these have drawn together: Mo–Mo from 3.28 to 2.85 Å and Mo–Mo from 3.28 to 2.90 Å. Of the host's atoms, these have drawn apart: Mo–Se from 2.51 to 2.97 Å (×2).", "largest_moments_μB": ["Mo 0.84", "Mo 0.07"], "Bader_charges_e": ["Mo +0.77", "Nb +1.36"], "one_electron_levels_in_the_gap_eV": {"HSE06": ["0.59: up, filled, 64% on Mo, 33% on Se", "1.68: up, empty, 65% on Mo, 30% on Se", "1.92: up, empty, 72% on Mo, 27% on Se", "1.70: down, empty, 65% on Mo, 30% on Se, 5% on Nb", "1.93: down, empty, 74% on Mo, 25% on Se"], "r²SCAN+rVV10 with spin–orbit coupling": ["0.75: filled", "1.23 (×2): empty", "1.42 (×2): empty"]}, "nearest_atoms": ["Mo -1.05 0.64 0.00", "Nb 1.05 -0.64 0.00", "Mo -0.93 3.04 0.00", "Mo -3.13 -0.64 0.00", "Se 2.49 -1.50 1.80", "Se 2.49 -1.50 -1.80", "Se -2.79 1.39 1.64", "Se -2.79 1.39 -1.64", "Se 0.67 1.51 1.64", "Se 0.67 1.51 -1.64", "Se -1.09 -1.36 1.61", "Se -1.09 -1.36 -1.62", "Mo 4.00 -0.45 0.00", "Mo 2.33 -3.32 0.00", "Mo -1.03 -3.31 0.00", "Mo 2.33 2.48 0.00", "Mo -4.38 2.46 0.00"]}, {"charge": -1, "method": "HSE06", "net_spin_μB": 2, "structure": "One Mo lies in the sheet's middle plane, in a hollow, with 2 Mo at 2.43 and 2.45 Å, 1 Nb at 2.46 Å and 6 Se at 2.49 (×2), 2.54 (×2) and 2.58 (×2) Å. One Nb lies 0.46 Å sideways from a site of Mo, with 6 Se at 2.46 (×2), 2.73 (×2) and 2.77 (×2) Å and 5 Mo at 2.46, 2.96, 2.99 and 3.38 (×2) Å. Of the host's atoms, these have drawn together: Mo–Mo from 3.28 to 2.84 Å and Mo–Mo from 3.28 to 2.89 Å. Of the host's atoms, these have drawn apart: Mo–Se from 2.51 to 3.06 Å (×2).", "largest_moments_μB": ["Mo 0.93", "Mo 0.70", "Mo 0.09"], "Bader_charges_e": ["Mo +0.77", "Nb +1.36"], "one_electron_levels_in_the_gap_eV": {"HSE06": ["0.62: up, filled, 65% on Mo, 33% on Se", "0.99: up, filled, 71% on Mo, 28% on Se", "1.84: up, empty, 66% on Mo, 29% on Se", "1.82: down, empty, 64% on Mo, 31% on Se, 5% on Nb"], "r²SCAN+rVV10 with spin–orbit coupling": ["0.82: filled", "1.07: filled", "1.40 (×2): empty"]}, "charge_correction_eV": 0.69, "nearest_atoms": ["Mo -1.05 0.64 0.00", "Nb 1.05 -0.64 0.00", "Mo -0.87 3.05 0.00", "Mo -3.12 -0.68 0.00", "Se 2.50 -1.50 1.80", "Se 2.50 -1.50 -1.80", "Se -2.78 1.33 1.65", "Se -2.78 1.33 -1.65", "Se -1.08 -1.38 1.61", "Se -1.08 -1.38 -1.61", "Se 0.67 1.51 1.64", "Se 0.67 1.51 -1.64", "Mo 4.01 -0.46 0.00", "Mo 2.35 -3.33 0.00", "Mo -1.01 -3.33 0.00", "Mo 2.34 2.48 0.00", "Mo -4.41 2.35 0.00"], "next_states_found": [{"higher_by_eV": {"HSE06": 0.01}, "net_spin_μB": 0, "structure": "One Mo lies in the sheet's middle plane, in a hollow, with 2 Mo at 2.42 and 2.45 Å, 1 Nb at 2.46 Å and 6 Se at 2.49 (×2), 2.54 (×2) and 2.58 (×2) Å. One Nb lies 0.46 Å sideways from a site of Mo, with 6 Se at 2.46 (×2), 2.73 (×2) and 2.77 (×2) Å and 5 Mo at 2.46, 2.96, 2.99, 3.37 and 3.39 Å. Of the host's atoms, these have drawn together: Mo–Mo from 3.28 to 2.84 Å and Mo–Mo from 3.28 to 2.89 Å. Of the host's atoms, these have drawn apart: Mo–Se from 2.51 to 3.05 Å (×2). Its moments are opposed (a broken-symmetry state), so this isn't a true gap between multiplets."}, {"higher_by_eV": {"HSE06": 0.05}, "net_spin_μB": 0, "structure": "One Mo lies in the sheet's middle plane, in a hollow, with 2 Mo at 2.48 and 2.50 Å, 6 Se at 2.49 (×2), 2.57 (×2) and 2.61 (×2) Å and 1 Nb at 2.66 Å. One Nb lies in the sheet's middle plane, in a hollow, with 6 Se at 2.51 (×2), 2.64 (×2) and 2.74 (×2) Å and 4 Mo at 2.55, 2.58, 2.66 and 3.64 Å. A site of Mo is empty, and around it Se–Se is 3.23, 3.36, 3.43, 3.51 (×2), 3.66 (×2) and 3.78 (×2) Å, against 3.28 and 3.30 Å in the perfect sheet."}]}], "lowest_neutral_shapes_of_the_search": [{"method": "r²SCAN+rVV10, roughly, in the small cell", "above_the_lowest_eV": 0.0, "net_spin_μB": 1, "structure": "One Mo lies in the sheet's middle plane, in a hollow, with 2 Mo at 2.40 and 2.44 Å, 1 Nb at 2.45 Å and 6 Se at 2.52 (×2), 2.54 (×2) and 2.59 (×2) Å. One Nb lies 0.49 Å sideways from a site of Mo, with 5 Mo at 2.45, 2.91, 2.96, 3.37 and 3.40 Å and 6 Se at 2.46 (×2), 2.74 (×2) and 2.80 (×2) Å. Of the host's atoms, these have drawn together: Mo–Mo from 3.30 to 2.80 Å, Mo–Mo from 3.30 to 2.89 Å, Mo–Mo from 3.30 to 2.91 Å and Mo–Mo from 3.30 to 2.93 Å. Of the host's atoms, these have drawn apart: Mo–Se from 2.53 to 3.00 Å (×2)."}, {"method": "r²SCAN+rVV10, roughly, in the small cell", "above_the_lowest_eV": 0.13, "net_spin_μB": 1, "structure": "One Mo lies in the sheet's middle plane, in a hollow, with 2 Mo at 2.41 Å, 1 Nb at 2.43 Å and 6 Se at 2.54 Å. One Nb lies 0.52 Å sideways from a site of Mo, with 5 Mo at 2.43, 2.88, 2.93, 3.36 and 3.43 Å and 6 Se at 2.46 (×2), 2.79 (×2) and 2.83 (×2) Å. Of the host's atoms, these have drawn together: Mo–Mo from 3.30 to 2.87 Å, Mo–Mo from 3.30 to 2.89 Å (×2) and Mo–Mo from 3.30 to 2.91 Å."}, {"method": "r²SCAN+rVV10, roughly, in the small cell", "above_the_lowest_eV": 0.5, "net_spin_μB": 1, "structure": "One Mo lies in the sheet's middle plane, in a hollow, with 2 Mo at 2.47 and 2.50 Å, 6 Se at 2.49 (×2), 2.58 (×2) and 2.66 (×2) Å and 1 Nb at 2.67 Å. One Nb lies in the sheet's middle plane, in a hollow, with 6 Se at 2.51 (×2), 2.64 (×2) and 2.76 (×2) Å and 4 Mo at 2.51, 2.59, 2.67 and 3.58 Å. A site of Mo is empty, and around it Se–Se is 3.34, 3.42, 3.51, 3.56 (×2), 3.62 (×2) and 3.72 (×2) Å, against 3.30 Å in the perfect sheet. Of the host's atoms, these have drawn together: Mo–Mo from 3.30 to 2.94 Å and Mo–Mo from 3.30 to 2.95 Å."}, {"method": "r²SCAN+rVV10, roughly, in the small cell", "above_the_lowest_eV": 0.73, "net_spin_μB": 1, "structure": "One Nb lies 1.23 Å from the sheet's middle plane, in line with a site of Mo along the normal, with 7 Mo at 2.22, 3.54 (×4) and 3.57 (×2) Å and 3 Se at 2.45 Å. Of the host's atoms, these have drawn apart: Mo–Se from 2.53 to 3.78 Å (×2) and Mo–Se from 2.53 to 3.79 Å."}], "the_same_neutral_atoms_as_another_defect": {"lower_by_eV": {"HSE06": 1.01, "r²SCAN+rVV10": 1.14}, "method": "HSE06", "net_spin_μB": 1, "structure": "One Mo lies 0.24 Å outwards and 0.88 Å sideways from a site of Se, with 3 Se at 2.25 and 2.55 (×2) Å, 3 Mo at 2.59 (×2) and 3.25 Å and 1 Nb at 3.45 Å. One Se lies 1.98 Å outwards and 0.56 Å sideways from a site of Se, with 1 Mo at 2.25 Å. One Nb lies on a site of Mo, with 6 Se at 2.55 (×2), 2.57 (×2) and 2.59 (×2) Å and 7 Mo at 3.29 (×4), 3.32 (×2) and 3.45 Å. Those two sites are 4.13 Å apart."}, "run_times": ["r²SCAN+rVV10 single point in our DFT code (48 atoms): 16 s on 4 vCPUs (AMD EPYC).", "r²SCAN+rVV10 rough relaxations of the search, up to eight in turn, in our DFT code, 21 runs (49 atoms): 123 to 2,124 s each on 4 vCPUs (AMD EPYC 9755).", "relaxations with a learned potential, and not DFT (49 atoms): 11 s on one shared H100.", "r²SCAN+rVV10 single point in our DFT code, 6 runs (108 to 109 atoms): 37 to 164 s each on 16 vCPUs (AMD EPYC, AMD EPYC 9755).", "r²SCAN+rVV10 relaxation in our DFT code, 14 runs (109 atoms): 129 to 525 s each on 16 vCPUs (AMD EPYC 9755, Intel Xeon 6975P-C).", "HSE06 single point in our DFT code (108 atoms): 18 s on one H200.", "HSE06 relaxation in our DFT code, 14 runs (109 atoms): 13 to 33 s each on one H100.", "r²SCAN+rVV10 search for a lower electronic state in our DFT code, 6 runs (109 atoms): 459 to 835 s each on 16 vCPUs (AMD EPYC 9755, Intel Xeon 6975P-C).", "HSE06 search for a lower electronic state in our DFT code, 6 runs (109 atoms): 48 to 178 s each on one H100.", "screened hybrid single point in our DFT code (108 atoms): 23 s on one H200.", "screened hybrid single point with a search for a lower electronic state in our DFT code, 4 runs (109 atoms): 40 to 151 s each on one H100.", "rev-vdW-DF2 single point in our DFT code (108 atoms): 30 s on 16 vCPUs (AMD EPYC).", "rev-vdW-DF2 relaxation with a search for a lower electronic state in our DFT code, 4 runs (109 atoms): 69 to 859 s each on 16 vCPUs (AMD EPYC 9755, Intel Xeon 6975P-C, Intel Xeon Platinum 8488C).", "r²SCAN+rVV10 spin–orbit single point in our DFT code (108 atoms): 14 s on one H200.", "r²SCAN+rVV10 spin–orbit single point with a search for a lower electronic state in our DFT code, 4 runs (109 atoms): 28 to 53 s each on one H100."]}